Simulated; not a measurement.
{"series": "A film of a tetragonal (P4mm) perovskite-type crystal (001), 17 cation planes thick, ending in BO₂, at the polar bulk's lattice, between Rh(001) electrodes", "what_changes": "the film", "about": "These values are gathered from the members' own records, and the series may have further members that aren't given here. A pair of members is compared in the methods that have both. The methods disagree on it if two put it in opposite orders, each by more than any stated margin, and it's otherwise too close to tell if one is within that margin. Signs are counted likewise. A percentage is null where the mean size is within the margin. Agreement between methods doesn't show that they're right.", "quantities": [{"quantity": "the electron barrier at the top electrode, with the polarisation pointing towards it, with HSE06's band edges, in eV", "methods_and_checks": ["Each is a shorted, periodic stack at 0 K, relaxed in r²SCAN+rVV10 in VASP from one domain, with interfaces that the learned potential PET-MAD proposed. The other methods are single points on that structure. The electrodes are strained onto the film, by amounts and in cells that can differ between members. An alloy is one ordered arrangement. A stack with an electrode of pure Fe, Co or Ni has collinear spin, and any other has no spin, even if it's magnetic. A barrier is the distance from the Fermi level to the film's band edge, extrapolated to its outermost cations along the straight line of the electrostatic potential at its middle's atoms, whose slope is the field. In a polar (001) fluorite that line is fitted with a tail from each face, which falls to 31% a plane, so its field is the one that the middle would have without the faces' distortions. The values with HSE06's edges are r²SCAN+rVV10's, moved by HSE06's shift of the edge in the film's bulk, so for one bulk their changes are r²SCAN+rVV10's own. These ideal interfaces miss our marks against measured ones, which are rough, oxidised and full of defects. Our 52 barriers with HSE06's edges are a mean of 0.6 eV (28%) off, counting three that we couldn't calculate as wholly wrong, and their changes between electrodes 0.47 eV (94%), with 71% of signs right. In GaN the Fermi level always came out too near the valence band, by up to 1.2 eV. In our own tests, HSE06 in the whole stack differed from its edges alone by a mean of 0.15 eV, and by up to 0.7 (25%). An electrode twice as thick moved two stacks' barriers by up to 0.07 eV (3%), and Quantum ESPRESSO matched VASP's PBEsol barriers to a mean of 0.01 eV (under 1%). Faces of nearly the same energy can have very different barriers, and the search can miss a lower one. Between HfO₂, Hf₀.₅Zr₀.₅O₂ and ZrO₂ on one electrode, beyond the usual shift between those films, 30% of the barriers differed by over 0.25 eV (14% of their mean), and the worst by 2.5 eV, which can reverse the change on switching. So such a difference may come from the face that was found, and not from the film or electrode."]}, {"quantity": "the electron barrier at the top electrode, with the polarisation pointing towards it, in eV", "methods_and_checks": ["Each is a shorted, periodic stack at 0 K, relaxed in r²SCAN+rVV10 in VASP from one domain, with interfaces that the learned potential PET-MAD proposed. The other methods are single points on that structure. The electrodes are strained onto the film, by amounts and in cells that can differ between members. An alloy is one ordered arrangement. A stack with an electrode of pure Fe, Co or Ni has collinear spin, and any other has no spin, even if it's magnetic. A barrier is the distance from the Fermi level to the film's band edge, extrapolated to its outermost cations along the straight line of the electrostatic potential at its middle's atoms, whose slope is the field. In a polar (001) fluorite that line is fitted with a tail from each face, which falls to 31% a plane, so its field is the one that the middle would have without the faces' distortions. These ideal interfaces miss our marks against measured ones, which are rough, oxidised and full of defects. Our 52 barriers with HSE06's edges are a mean of 0.6 eV (28%) off, counting three that we couldn't calculate as wholly wrong, and their changes between electrodes 0.47 eV (94%), with 71% of signs right. In GaN the Fermi level always came out too near the valence band, by up to 1.2 eV. In our own tests, HSE06 in the whole stack differed from its edges alone by a mean of 0.15 eV, and by up to 0.7 (25%). An electrode twice as thick moved two stacks' barriers by up to 0.07 eV (3%), and Quantum ESPRESSO matched VASP's PBEsol barriers to a mean of 0.01 eV (under 1%). Faces of nearly the same energy can have very different barriers, and the search can miss a lower one. Between HfO₂, Hf₀.₅Zr₀.₅O₂ and ZrO₂ on one electrode, beyond the usual shift between those films, 30% of the barriers differed by over 0.25 eV (14% of their mean), and the worst by 2.5 eV, which can reverse the change on switching. So such a difference may come from the face that was found, and not from the film or electrode."]}, {"quantity": "the electron barrier at the top electrode, with the polarisation pointing away from it, with HSE06's band edges, in eV", "methods_and_checks": ["Each is a shorted, periodic stack at 0 K, relaxed in r²SCAN+rVV10 in VASP from one domain, with interfaces that the learned potential PET-MAD proposed. The other methods are single points on that structure. The electrodes are strained onto the film, by amounts and in cells that can differ between members. An alloy is one ordered arrangement. A stack with an electrode of pure Fe, Co or Ni has collinear spin, and any other has no spin, even if it's magnetic. A barrier is the distance from the Fermi level to the film's band edge, extrapolated to its outermost cations along the straight line of the electrostatic potential at its middle's atoms, whose slope is the field. In a polar (001) fluorite that line is fitted with a tail from each face, which falls to 31% a plane, so its field is the one that the middle would have without the faces' distortions. The values with HSE06's edges are r²SCAN+rVV10's, moved by HSE06's shift of the edge in the film's bulk, so for one bulk their changes are r²SCAN+rVV10's own. These ideal interfaces miss our marks against measured ones, which are rough, oxidised and full of defects. Our 52 barriers with HSE06's edges are a mean of 0.6 eV (28%) off, counting three that we couldn't calculate as wholly wrong, and their changes between electrodes 0.47 eV (94%), with 71% of signs right. In GaN the Fermi level always came out too near the valence band, by up to 1.2 eV. In our own tests, HSE06 in the whole stack differed from its edges alone by a mean of 0.15 eV, and by up to 0.7 (25%). An electrode twice as thick moved two stacks' barriers by up to 0.07 eV (3%), and Quantum ESPRESSO matched VASP's PBEsol barriers to a mean of 0.01 eV (under 1%). Faces of nearly the same energy can have very different barriers, and the search can miss a lower one. Between HfO₂, Hf₀.₅Zr₀.₅O₂ and ZrO₂ on one electrode, beyond the usual shift between those films, 30% of the barriers differed by over 0.25 eV (14% of their mean), and the worst by 2.5 eV, which can reverse the change on switching. So such a difference may come from the face that was found, and not from the film or electrode."], "members": [{"member": "BaTiO₃", "note": "Its cell has 16 Å², with an electrode strained by up to 4%. It has doubts on the k-mesh. ", "HSE06's edges on r²SCAN+rVV10's line-up": 0.71}, {"member": "KNbO₃", "note": "Its cell has 16 Å², with an electrode strained by up to 5%. It has doubts on the k-mesh. ", "HSE06's edges on r²SCAN+rVV10's line-up": 0.38}, {"member": "PbTiO₃", "note": "Its cell has 15 Å², with an electrode strained by up to 2%. It has doubts on the k-mesh. ", "HSE06's edges on r²SCAN+rVV10's line-up": 1.21}, {"member": "PbZr₀.₅Ti₀.₅O₃", "note": "Its cell has 32 Å², with an electrode strained by up to 6%. It has no rotation axis, so its faces can slide as they relax. It has doubts on a band edge that may pin a lower method."}]}, {"quantity": "the electron barrier at the top electrode, with the polarisation pointing away from it, in eV", "methods_and_checks": ["Each is a shorted, periodic stack at 0 K, relaxed in r²SCAN+rVV10 in VASP from one domain, with interfaces that the learned potential PET-MAD proposed. The other methods are single points on that structure. The electrodes are strained onto the film, by amounts and in cells that can differ between members. An alloy is one ordered arrangement. A stack with an electrode of pure Fe, Co or Ni has collinear spin, and any other has no spin, even if it's magnetic. A barrier is the distance from the Fermi level to the film's band edge, extrapolated to its outermost cations along the straight line of the electrostatic potential at its middle's atoms, whose slope is the field. In a polar (001) fluorite that line is fitted with a tail from each face, which falls to 31% a plane, so its field is the one that the middle would have without the faces' distortions. These ideal interfaces miss our marks against measured ones, which are rough, oxidised and full of defects. Our 52 barriers with HSE06's edges are a mean of 0.6 eV (28%) off, counting three that we couldn't calculate as wholly wrong, and their changes between electrodes 0.47 eV (94%), with 71% of signs right. In GaN the Fermi level always came out too near the valence band, by up to 1.2 eV. In our own tests, HSE06 in the whole stack differed from its edges alone by a mean of 0.15 eV, and by up to 0.7 (25%). An electrode twice as thick moved two stacks' barriers by up to 0.07 eV (3%), and Quantum ESPRESSO matched VASP's PBEsol barriers to a mean of 0.01 eV (under 1%). Faces of nearly the same energy can have very different barriers, and the search can miss a lower one. Between HfO₂, Hf₀.₅Zr₀.₅O₂ and ZrO₂ on one electrode, beyond the usual shift between those films, 30% of the barriers differed by over 0.25 eV (14% of their mean), and the worst by 2.5 eV, which can reverse the change on switching. So such a difference may come from the face that was found, and not from the film or electrode."], "members": [{"member": "BaTiO₃", "note": "Its cell has 16 Å², with an electrode strained by up to 4%. It has doubts on the k-mesh. ", "r²SCAN+rVV10": 0.31, "PBEsol": 0.21, "LDA": 0.19, "RPBE": 0.24, "TASK": 0.43}, {"member": "KNbO₃", "note": "Its cell has 16 Å², with an electrode strained by up to 5%. It has doubts on the k-mesh. ", "r²SCAN+rVV10": 0.16, "PBEsol": 0.07, "LDA": 0.06, "RPBE": 0.09, "TASK": 0.27}, {"member": "PbTiO₃", "note": "Its cell has 15 Å², with an electrode strained by up to 2%. It has doubts on the k-mesh. ", "r²SCAN+rVV10": 0.69, "PBEsol": 0.51, "LDA": 0.47, "RPBE": 0.55, "TASK": 0.86}, {"member": "PbZr₀.₅Ti₀.₅O₃", "note": "Its cell has 32 Å², with an electrode strained by up to 6%. It has no rotation axis, so its faces can slide as they relax. It has doubts on a band edge that may pin a lower method.", "r²SCAN+rVV10": 1.47, "PBEsol": 1.2, "LDA": 1.16, "RPBE": 1.26}]}, {"quantity": "the upward polarisation in the film's middle, as a share of the bulk's at the same strain, after relaxing from the upward state", "methods_and_checks": ["Each is a shorted, periodic stack at 0 K, relaxed in r²SCAN+rVV10 in VASP from one domain, with interfaces that the learned potential PET-MAD proposed. The other methods are single points on that structure. The electrodes are strained onto the film, by amounts and in cells that can differ between members. An alloy is one ordered arrangement. A stack with an electrode of pure Fe, Co or Ni has collinear spin, and any other has no spin, even if it's magnetic. The barriers' changes on switching also miss our mark. Eight are a mean of 0.7 eV (130%) from measured ones, which is worse than guessing no change. SrRuO₃'s screening length on BaTiO₃ is 2.1 and 3.4 times two measured ones. An electrode twice as thick moved two stacks' changes by 0.05 eV (14 and 10%). Faces of nearly the same energy can have very different barriers, and the search can miss a lower one. Between HfO₂, Hf₀.₅Zr₀.₅O₂ and ZrO₂ on one electrode, beyond the usual shift between those films, 30% of the barriers differed by over 0.25 eV (14% of their mean), and the worst by 2.5 eV, which can reverse the change on switching. So such a difference may come from the face that was found, and not from the film or electrode."], "members": [{"member": "BaTiO₃", "note": "Its cell has 16 Å², with an electrode strained by up to 4%. It has doubts on the k-mesh. ", "r²SCAN+rVV10": 0.74}, {"member": "KNbO₃", "note": "Its cell has 16 Å², with an electrode strained by up to 5%. It has doubts on the k-mesh. ", "r²SCAN+rVV10": 0.74}, {"member": "PbTiO₃", "note": "Its cell has 15 Å², with an electrode strained by up to 2%. It has doubts on the k-mesh. "}, {"member": "PbZr₀.₅Ti₀.₅O₃", "note": "Its cell has 32 Å², with an electrode strained by up to 6%. It has no rotation axis, so its faces can slide as they relax. It has doubts on a band edge that may pin a lower method.", "r²SCAN+rVV10": 0.92}]}, {"quantity": "the top electrode's electron barrier with the polarisation pointing away from it, less that with it pointing towards it, in eV", "methods_and_checks": ["Each is a shorted, periodic stack at 0 K, relaxed in r²SCAN+rVV10 in VASP from one domain, with interfaces that the learned potential PET-MAD proposed. The other methods are single points on that structure. The electrodes are strained onto the film, by amounts and in cells that can differ between members. An alloy is one ordered arrangement. A stack with an electrode of pure Fe, Co or Ni has collinear spin, and any other has no spin, even if it's magnetic. A barrier is the distance from the Fermi level to the film's band edge, extrapolated to its outermost cations along the straight line of the electrostatic potential at its middle's atoms, whose slope is the field. In a polar (001) fluorite that line is fitted with a tail from each face, which falls to 31% a plane, so its field is the one that the middle would have without the faces' distortions. A cubic electrode on a perovskite starts from one registry in both polarities, and otherwise each polarity has its own lowest interfaces. A change in their bonding can outweigh the imperfect screening, and reverse the sign. The barriers' changes on switching also miss our mark. Eight are a mean of 0.7 eV (130%) from measured ones, which is worse than guessing no change. SrRuO₃'s screening length on BaTiO₃ is 2.1 and 3.4 times two measured ones. An electrode twice as thick moved two stacks' changes by 0.05 eV (14 and 10%). Faces of nearly the same energy can have very different barriers, and the search can miss a lower one. Between HfO₂, Hf₀.₅Zr₀.₅O₂ and ZrO₂ on one electrode, beyond the usual shift between those films, 30% of the barriers differed by over 0.25 eV (14% of their mean), and the worst by 2.5 eV, which can reverse the change on switching. So such a difference may come from the face that was found, and not from the film or electrode."]}, {"quantity": "the top electrode's effective screening length, in Å", "methods_and_checks": ["Each is a shorted, periodic stack at 0 K, relaxed in r²SCAN+rVV10 in VASP from one domain, with interfaces that the learned potential PET-MAD proposed. The other methods are single points on that structure. The electrodes are strained onto the film, by amounts and in cells that can differ between members. An alloy is one ordered arrangement. A stack with an electrode of pure Fe, Co or Ni has collinear spin, and any other has no spin, even if it's magnetic. A barrier is the distance from the Fermi level to the film's band edge, extrapolated to its outermost cations along the straight line of the electrostatic potential at its middle's atoms, whose slope is the field. In a polar (001) fluorite that line is fitted with a tail from each face, which falls to 31% a plane, so its field is the one that the middle would have without the faces' distortions. The effective screening length is ε₀ times the barrier's change on switching, over the displacement field's. A cubic electrode on a perovskite starts from one registry in both polarities, and otherwise each polarity has its own lowest interfaces. A change in their bonding can outweigh the imperfect screening, and reverse the sign. The barriers' changes on switching also miss our mark. Eight are a mean of 0.7 eV (130%) from measured ones, which is worse than guessing no change. SrRuO₃'s screening length on BaTiO₃ is 2.1 and 3.4 times two measured ones. An electrode twice as thick moved two stacks' changes by 0.05 eV (14 and 10%). Faces of nearly the same energy can have very different barriers, and the search can miss a lower one. Between HfO₂, Hf₀.₅Zr₀.₅O₂ and ZrO₂ on one electrode, beyond the usual shift between those films, 30% of the barriers differed by over 0.25 eV (14% of their mean), and the worst by 2.5 eV, which can reverse the change on switching. So such a difference may come from the face that was found, and not from the film or electrode."]}, {"quantity": "the field along the polarisation, in MV/cm", "methods_and_checks": ["Each is a shorted, periodic stack at 0 K, relaxed in r²SCAN+rVV10 in VASP from one domain, with interfaces that the learned potential PET-MAD proposed. The other methods are single points on that structure. The electrodes are strained onto the film, by amounts and in cells that can differ between members. An alloy is one ordered arrangement. A stack with an electrode of pure Fe, Co or Ni has collinear spin, and any other has no spin, even if it's magnetic. A barrier is the distance from the Fermi level to the film's band edge, extrapolated to its outermost cations along the straight line of the electrostatic potential at its middle's atoms, whose slope is the field. In a polar (001) fluorite that line is fitted with a tail from each face, which falls to 31% a plane, so its field is the one that the middle would have without the faces' distortions. A cubic electrode on a perovskite starts from one registry in both polarities, and otherwise each polarity has its own lowest interfaces. A change in their bonding can outweigh the imperfect screening, and reverse the sign. The barriers' changes on switching also miss our mark. Eight are a mean of 0.7 eV (130%) from measured ones, which is worse than guessing no change. SrRuO₃'s screening length on BaTiO₃ is 2.1 and 3.4 times two measured ones. An electrode twice as thick moved two stacks' changes by 0.05 eV (14 and 10%). Faces of nearly the same energy can have very different barriers, and the search can miss a lower one. Between HfO₂, Hf₀.₅Zr₀.₅O₂ and ZrO₂ on one electrode, beyond the usual shift between those films, 30% of the barriers differed by over 0.25 eV (14% of their mean), and the worst by 2.5 eV, which can reverse the change on switching. So such a difference may come from the face that was found, and not from the film or electrode."]}]}